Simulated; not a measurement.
{"formula": "Ag3CuS2", "space_group": "P1", "property": "refractive index and optical absorption", "method": {"name": "r²SCAN by independent particles, moved to HSE06's gap, without excitons, local fields, phonons or spin–orbit coupling", "program": "dft", "known_error": "In our tests on 54 crystals with direct gaps over 1.2 eV, it missed the refractive index measured below the gap by 3% on average, while Abbe numbers were about a quarter too high, and absorption near the edge was often only half the measured."}, "notes": ["The onsets share the error of HSE06's gap. In our tests on 80 compounds of Cu or Ag, HSE06 missed the measured gap by 0.35 eV on average, and was usually too narrow.", "The remaining notes are on the crystal's structure and ground state.", "r²SCAN puts Cu's and Ag's filled d levels too high, so such a compound's gap is typically 0.6 to 1.1 eV too narrow, and can close."], "caution": "Some of these results are doubtful; see the notes after them.", "structure": {"cell": {"a": 4.632, "b": 4.534, "c": 6.257, "alpha": 82.75, "beta": 88.94, "gamma": 74.17}, "sites": [["Ag", "1a", 0, 0, 0], ["Ag", "1a", 0.2125, 0.4953, 0.3702], ["Ag", "1a", 0.6902, 0.9573, 0.601], ["Cu", "1a", 0.5196, 0.5183, 0.9862], ["S", "1a", 0.2636, 0.753, 0.7049], ["S", "1a", 0.7805, 0.3172, 0.2732]], "relaxed_in": "r²SCAN", "starting_structure": "a calculated one from the Alexandria database"}, "values": {"refractive_index_at_long_wavelengths": 2.7, "electronic_permittivity": 7.27, "refractive_index_at_589_nm": 3.15, "refractive_index_at_589_nm_by_polarisation": {"at 18° from b": 2.85, "perpendicular to the ab plane": 3.02, "at 34° from a": 3.54}, "birefringence_at_long_wavelengths": 0.329, "birefringence_at_589_nm": 0.688, "abbe_number": null, "onset_of_direct_absorption_at_1_per_μm_eV": 2.07, "onset_above_band_gap_eV": 0.6, "onset_of_direct_absorption_at_10_per_μm_eV": 2.6, "direct_absorption_at_589_nm_per_μm": 1.6, "efficiency_of_an_ideal_solar_cell_0.5_μm_thick_by_direct_absorption_percent": 13.8}, "ground_state": {"method": "r²SCAN", "program": "dft", "energy_above_hull_meV_per_atom": 32, "magnetic_order": "none"}, "notes_on_the_results": {"notes": ["Every transition is moved up by 0.70 eV, which makes the least direct gap 2.03 eV, as in HSE06. The band gap in HSE06 is 1.47 eV, and without phonons nothing is absorbed between the two.", "The transition across r²SCAN's least direct gap, at Γ, is weak: its Kane energy 2|p|²/m is 0.16 eV, as a mean over polarisations. The first transition at that point whose mean Kane energy is 1 eV or more lies 0.35 eV higher.", "Some polarisation reaches 1 per μm at 2.04 eV, and at 2.26 eV all of them do, a spread of 0.22 eV. The first polarisation lies at 50° from a and the last at 44° from c, 84° apart.", "Up to 9 eV, the mean ε₂, smoothed by 0.1 eV, has a peak of 8.7 at 4.9 eV.", "Light of 589 nm lies above the direct gap, so the index there is the real part of a complex one, which we haven't tested and which can change fast with the wavelength. The mean index rises by 0.2895 from 656 to 486 nm, for an Abbe number of 7.4, which doesn't count, since the crystal absorbs at or near those wavelengths.", "Sunlight (AM1.5G) offers 29.9 mA/cm² above the band gap of 1.47 eV, of which a film 500 nm thick on a mirror, with no reflection at its front, absorbs 13.0 by direct transitions. With only the radiative loss of a perfect absorber with that gap, a film's efficiency would be 13.8%. With so indirect a gap a real film also absorbs with a phonon's help, as silicon does, and could be far more efficient.", "The remaining notes are on the crystal's structure and ground state.", "Another structure of this formula, one from the Materials Project in space group I4_1/a, lies 20 meV per atom below the crystal."]}, "run_times": {"this_property": ["HSE06 single point with band energies (6 atoms, 126 k-points, bands at 4 k-points): 28 s on 16 vCPUs (AMD EPYC).", "r²SCAN single point with independent-particle optics (6 atoms, 288 k-points, 69 bands, k·p interpolation between the k-points): 75 s on 4 vCPUs (AMD EPYC).", "r²SCAN single point with independent-particle optics (6 atoms, 288 k-points, 1 k-point for the optics, 10 empty bands): 51 s on 4 vCPUs (AMD EPYC).", "Together these used 16 vCPU-minutes."]}}